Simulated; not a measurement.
{"formula": "NaAgCdF4", "space_group": "Imma", "property": "orbital make-up of the electronic states", "method": {"name": "r²SCAN, with Löwdin's projections of the states", "program": "our DFT code", "known_error": "In our tests on 61 crystals, our DFT code and VASP agreed within 0.05 eV on a centre and 1 point on a share nine times in ten, but another choice of orbitals often changes a share by 10 to 60% of itself, and typically moves a centre by 0.1 eV, or by 0.3 for an early metal's d and 0.7 for a metal's p."}, "notes": ["Our DFT code projects the states on free atoms' orbitals, made orthogonal by Löwdin's method, and our own script averages over energy, so counts and shares are approximate.", "A shell's centre is the mean energy of the middle 80% of its filled states, over all its element's atoms, and its marks are the means around their 10% and 90% points. Its count includes its share of the bonds, so a formally empty shell has one too.", "What a shell has below the lowest energy that is counted, as in the 2s bands of N, O and F, is left out, so its count can be short.", "In our tests against measurement (in arXiv:1505.05245 and arXiv:2007.11150), r²SCAN put the d states of Zn and Cd 1.6 to 3.2 eV too high.", "Energies are from the valence-band top, and states are counted down to −12 eV, or −17 for Cd 4d. A shell may have gaps between its marks, so its centre is a mean and needn't be a level. Weight in a distant band can pull a mark far out, and the centre too.", "The shares of the highest filled and the lowest empty state are means over any states that are degenerate with them. Those within 0.3 eV can differ, since a flatter band nearby can outweigh that state.", "The remaining notes are on the crystal's structure and ground state.", "r²SCAN puts Cu's and Ag's filled d levels too high, so such a compound's gap is typically 1 to 2 eV too narrow, and can close."], "caution": "Some of these results are doubtful; see the notes after them.", "values": {"filled_shells": {"Ag 4d": {"electrons_per_atom": 9.9, "centre_eV": -0.59, "lower_mark_eV": -2.6, "upper_mark_eV": -0.1}, "Cd 4d": {"electrons_per_atom": 9.9, "centre_eV": -6.4, "lower_mark_eV": -6.9, "upper_mark_eV": -3.9}, "F 2p": {"electrons_per_atom": 5.8, "centre_eV": -3.24, "lower_mark_eV": -4.8, "upper_mark_eV": -1.7}}, "shares_within_0.3_eV_of_the_valence_band_top_percent": {"Ag 4d": 81, "F 2p": 17, "the rest": 1}, "shares_within_0.3_eV_of_the_conduction_band_bottom_percent": {"F 2p": 6, "Ag 4d": 1, "the rest": 94}, "shares_of_the_highest_filled_state_percent": {"Ag 4d": 77, "F 2p": 21, "Cd 4d": 1, "the rest": 1}, "shares_of_the_lowest_empty_state_percent": {"F 2p": 4, "Ag 4d": 1, "the rest": 96}}, "structure": {"cell": {"a": 6.537, "b": 7.004, "c": 9.614}, "sites": [["Na", "4c", 0.25, 0.25, 0.25], ["Ag", "4e", 0, 0.25, 0.6527], ["Cd", "4a", 0, 0, 0], ["F", "8h", 0, 0.0311, 0.2266], ["F", "8i", 0.2199, 0.25, 0.0066]], "relaxed_in": "r²SCAN", "starting_structure": "a calculated one from the Alexandria database"}, "ground_state": {"method": "r²SCAN", "program": "our DFT code", "energy_above_hull_meV_per_atom": 53, "magnetic_order": "none"}, "notes_on_the_results": {"notes": ["The rest of the states lies in shells that aren't named, such as most elements' outer s, or in no orbital, as between the atoms. At the conduction-band bottom it is so large that the named shells are a poor description. Most metals' empty p shells aren't projected on, so their neighbours' counts and shares take in part of that weight."]}, "run_times": {"this_property": ["Our DFT code, r²SCAN single point with density of states (14 atoms, 6×6×6 k-mesh, 12×12×12 k-mesh for the density of states): 24 s on 16 vCPUs (AMD EPYC)."]}}